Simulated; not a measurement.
{"formula": "Na3NdTm2Te6", "space_group": "C2/m", "property": "effective masses", "method": {"name": "r²SCAN+rVV10 without spin–orbit coupling or phonons, as the bare bands' conductivity masses, averaged over each edge's carriers at 300 K", "program": "Our DFT code and BoltzTraP2 26.3.1", "known_error": "We have no test with 4f electrons in the core, and in our tests against HSE06 with spin–orbit coupling, r²SCAN's mean masses were 8% off for the electrons of 12 semiconductors and 13% off for the holes of nine, which were mostly too light."}, "notes": ["A carrier's mass is the harmonic mean over directions.", "The distance to the next band is the least at one k-point, among the states within 0.1 eV of the edge.", "Spin–orbit coupling on its heavy atoms can change the masses markedly.", "Real 4f levels, which are left out, can lie within the gap, and then take the place of a band edge.", "Coordinates of k are in the reciprocal axes of the conventional cell.", "The remaining notes are on the crystal's structure and ground state.", "Nd and Tm are calculated as trivalent, with their 4f electrons held in the core, so those moments and levels are left out. Their PAW files are pslibrary's, regenerated with an added f projector that was set by agreement with VASP.", "Tm's empty 4f level may really lie below the conduction band, and narrow the gap.", "The gap in r²SCAN+rVV10 is typically 20 to 30% too narrow, by our tests.", "With spin–orbit coupling a gap in r²SCAN+rVV10 is usually too narrow, so it needn't be nearer the real one than the gap without.", "The ground state's values with spin–orbit coupling are our DFT code's without it, plus the changes that VASP finds in r²SCAN, since our DFT code can't add it with our PAW files that hold 4f electrons in the core."], "caution": "The crystal's structure or ground state is in some doubt; see the notes after the results.", "values": {"electron_mass_mₑ": 0.46, "electron_masses_by_direction_mₑ": {"along a": 0.4, "along b": 0.4, "normal to the ab plane": 0.63}, "electron_density_of_states_mass_mₑ": 1.3, "effective_density_of_conduction_states_at_300_K_per_cm3": 3.6e+19, "conduction_bottom_at": "zone-boundary point k = (0.5, 0.5, −0.5)", "distance_to_the_next_conduction_band_eV": 0.29, "hole_mass_mₑ": 0.53, "hole_masses_by_direction_mₑ": {"along a": 0.38, "along b": 0.38, "normal to the ab plane": 2.4}, "hole_density_of_states_mass_mₑ": 1.0, "effective_density_of_valence_states_at_300_K_per_cm3": 2.5e+19, "valence_top_at": "Γ", "distance_to_the_next_valence_band_eV": 0.0}, "structure": {"cell": {"a": 7.621, "b": 13.204, "c": 7.849, "beta": 108.92}, "sites": [["Na", "2a", 0, 0, 0], ["Na", "4g", 0, 0.3372, 0], ["Nd", "2d", 0, 0.5, 0.5], ["Tm", "4h", 0, 0.1673, 0.5], ["Te", "4i", 0.2341, 0, 0.7351], ["Te", "8j", 0.2509, 0.328, 0.7358]], "relaxed_in": "r²SCAN+rVV10", "starting_structure": "a calculated one from the Alexandria database"}, "ground_state": {"method": "r²SCAN+rVV10", "program": "our DFT code", "energy_above_hull_meV_per_atom": 4, "magnetic_order_without_4f_moments": "none"}, "notes_on_the_results": {"notes": ["The remaining notes are on the crystal's structure and ground state.", "The ground state's band edges weren't searched for again with spin–orbit coupling, so its gap with that may be too wide."]}, "run_times": {"this_property": ["Our DFT code, r²SCAN+rVV10 single point with band energies, 6 runs (12 atoms, 3×3×3 k-mesh): from 6 s (bands at 53 k-points) to 35 s (bands at 320 k-points) on 16 vCPUs, summing to 1.7 min.", "BoltzTraP2, band interpolation and Boltzmann transport (12 atoms, 6 bands, 754 irreducible k-points): 42 s on 4 vCPUs (AMD EPYC).", "Together these used 31 vCPU-minutes."]}}